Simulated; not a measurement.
{"series": "Ions by the loss of F from MoOₙF, in the gas", "what_changes": "the number of O ligands, n", "about": "These values are gathered from the members' own records, and the series may have further members that aren't given here. A pair of members is compared in the methods that have both. The methods disagree on it if two put it in opposite orders, each by more than any stated margin, and it's otherwise too close to tell if one is within that margin. Signs are counted likewise. A percentage is null where the mean size is within the margin. Agreement between methods doesn't show that they're right.", "quantities": [{"quantity": "the threshold at 0 K of dissociative attachment, with the electron on what is lost, in eV", "methods_and_checks": ["A threshold is the least energy that an electron has to bring for the parts at rest, with no barrier or resonance calculated, and a negative one means that the step gives out energy. Single points in PySCF, in a triple-zeta basis with diffuse functions (quadruple zeta for CCSD(T)), on ωB97X-D3(BJ) structures, with a shared spin–orbit shift and, unless the value is vertical, zero-point energy. A member may never have been made. Each ion has the lowest form that any start reached. Other isomers weren't searched for, and may lie lower. Thresholds of attachment aren't checked against measurements."], "members": [{"member": "e⁻ + MoF → Mo + F⁻", "ωB97M-V": 1.52, "PBE0-D3(BJ)": 1.45, "r²SCAN-D4": 1.54, "B2GP-PLYP-D3(BJ)": 1.48, "CCSD(T)": 1.42}, {"member": "e⁻ + MoOF → MoO + F⁻", "ωB97M-V": 2.68, "PBE0-D3(BJ)": 2.63, "r²SCAN-D4": 2.71, "B2GP-PLYP-D3(BJ)": 2.7, "CCSD(T)": 2.71}, {"member": "e⁻ + MoO2F → MoO2 + F⁻", "ωB97M-V": 2.52, "PBE0-D3(BJ)": 2.52, "r²SCAN-D4": 2.65, "B2GP-PLYP-D3(BJ)": 2.52, "CCSD(T)": 2.57}], "agreement": {"margin": 0.05, "all methods": {"on_each_member's_sign": {"agree": 3, "disagree": 0}, "on_each_pair's_order": {"agree": 3, "disagree": 0}}, "PBE0-D3(BJ) against ωB97M-V": {"on_each_member's_sign": {"agree": 3, "disagree": 0}, "on_each_pair's_order": {"agree": 3, "disagree": 0}, "mean_difference": -0.04, "mean_absolute_difference_as_percent_of_the_mean_size": 1.8, "mean_absolute_difference_in_changes_between_members_as_percent_of_their_mean_size": 6.0}, "r²SCAN-D4 against ωB97M-V": {"on_each_member's_sign": {"agree": 3, "disagree": 0}, "on_each_pair's_order": {"agree": 3, "disagree": 0}, "mean_difference": 0.06, "mean_absolute_difference_as_percent_of_the_mean_size": 2.7, "mean_absolute_difference_in_changes_between_members_as_percent_of_their_mean_size": 9.5}, "B2GP-PLYP-D3(BJ) against ωB97M-V": {"on_each_member's_sign": {"agree": 3, "disagree": 0}, "on_each_pair's_order": {"agree": 3, "disagree": 0}, "mean_difference": -0.00667, "mean_absolute_difference_as_percent_of_the_mean_size": 0.9, "mean_absolute_difference_in_changes_between_members_as_percent_of_their_mean_size": 5.2}, "CCSD(T) against ωB97M-V": {"on_each_member's_sign": {"agree": 3, "disagree": 0}, "on_each_pair's_order": {"agree": 3, "disagree": 0}, "mean_difference": -0.00667, "mean_absolute_difference_as_percent_of_the_mean_size": 2.7, "mean_absolute_difference_in_changes_between_members_as_percent_of_their_mean_size": 12.9}}}, {"quantity": "the threshold at 0 K of dissociative ionisation, in eV", "methods_and_checks": ["A threshold is the least energy that an electron has to bring for the parts at rest, with no barrier or resonance calculated, and a negative one means that the step gives out energy. Single points in PySCF, in a triple-zeta basis with diffuse functions (quadruple zeta for CCSD(T)), on ωB97X-D3(BJ) structures, with a shared spin–orbit shift and, unless the value is vertical, zero-point energy. A member may never have been made. Each ion has the lowest form that any start reached. Other isomers weren't searched for, and may lie lower. The check that follows covers only the members that are marked as within it. On 16 measured thresholds of dissociative ionisation (of halomethanes, three hydrides and three carbonyls), ωB97M-V is off by a mean of 0.25 eV (2.1%), which passes the limit of 3% that was set beforehand, as do its trends."], "members": [{"member": "e⁻ + MoF → Mo⁺ + F + 2 e⁻", "ωB97M-V": 11.77, "PBE0-D3(BJ)": 11.86, "r²SCAN-D4": 12.3, "B2GP-PLYP-D3(BJ)": 11.81, "CCSD(T)": 11.85}, {"member": "e⁻ + MoOF → MoO⁺ + F + 2 e⁻", "note": "The methods disagree on the spin of MoO⁺: the doublet is lower in ωB97M-V, by up to 0.10 eV. The relaxed MoO⁺ is taken as the quartet in every method.", "ωB97M-V": 13.55, "PBE0-D3(BJ)": 13.48, "r²SCAN-D4": 13.67, "B2GP-PLYP-D3(BJ)": 13.44, "CCSD(T)": 13.47}, {"member": "e⁻ + MoO2F → MoO2⁺ + F + 2 e⁻", "note": "In the reference determinant of B2GP-PLYP-D3(BJ), MoO2⁺ is a mixture of spins (⟨S²⟩ is 0.91, against 0.75 for a pure doublet), which makes B2GP-PLYP-D3(BJ) less sure.", "ωB97M-V": 14.49, "PBE0-D3(BJ)": 14.43, "r²SCAN-D4": 14.59, "B2GP-PLYP-D3(BJ)": 14.48, "CCSD(T)": 14.37}], "agreement": {"margin": 0.05, "all methods": {"on_each_member's_sign": {"agree": 3, "disagree": 0}, "on_each_pair's_order": {"agree": 3, "disagree": 0}}, "PBE0-D3(BJ) against ωB97M-V": {"on_each_member's_sign": {"agree": 3, "disagree": 0}, "on_each_pair's_order": {"agree": 3, "disagree": 0}, "mean_difference": -0.0133, "mean_absolute_difference_as_percent_of_the_mean_size": 0.6, "mean_absolute_difference_in_changes_between_members_as_percent_of_their_mean_size": 5.9}, "r²SCAN-D4 against ωB97M-V": {"on_each_member's_sign": {"agree": 3, "disagree": 0}, "on_each_pair's_order": {"agree": 3, "disagree": 0}, "mean_difference": 0.25, "mean_absolute_difference_as_percent_of_the_mean_size": 1.9, "mean_absolute_difference_in_changes_between_members_as_percent_of_their_mean_size": 15.8}, "B2GP-PLYP-D3(BJ) against ωB97M-V": {"on_each_member's_sign": {"agree": 3, "disagree": 0}, "on_each_pair's_order": {"agree": 3, "disagree": 0}, "mean_difference": -0.0267, "mean_absolute_difference_as_percent_of_the_mean_size": 0.4, "mean_absolute_difference_in_changes_between_members_as_percent_of_their_mean_size": 5.5}, "CCSD(T) against ωB97M-V": {"on_each_member's_sign": {"agree": 3, "disagree": 0}, "on_each_pair's_order": {"agree": 3, "disagree": 0}, "mean_difference": -0.04, "mean_absolute_difference_as_percent_of_the_mean_size": 0.7, "mean_absolute_difference_in_changes_between_members_as_percent_of_their_mean_size": 7.4}}}, {"quantity": "the threshold at 0 K of dissociative attachment, with the electron on what remains, in eV", "methods_and_checks": ["A threshold is the least energy that an electron has to bring for the parts at rest, with no barrier or resonance calculated, and a negative one means that the step gives out energy. Single points in PySCF, in a triple-zeta basis with diffuse functions (quadruple zeta for CCSD(T)), on ωB97X-D3(BJ) structures, with a shared spin–orbit shift and, unless the value is vertical, zero-point energy. A member may never have been made. Each ion has the lowest form that any start reached. Other isomers weren't searched for, and may lie lower. Thresholds of attachment aren't checked against measurements."], "members": [{"member": "e⁻ + MoF → Mo⁻ + F", "ωB97M-V": 4.24, "PBE0-D3(BJ)": 4.32, "r²SCAN-D4": 4.5, "B2GP-PLYP-D3(BJ)": 4.27, "CCSD(T)": 4.07}, {"member": "e⁻ + MoOF → MoO⁻ + F", "note": "The methods disagree on the spin of MoO⁻: the sextet is lower in PBE0-D3(BJ) and r²SCAN-D4, by up to 0.23 eV. The relaxed MoO⁻ is taken as the quartet in every method.", "ωB97M-V": 4.83, "PBE0-D3(BJ)": 4.93, "r²SCAN-D4": 5.12, "B2GP-PLYP-D3(BJ)": 5.0, "CCSD(T)": 4.82}, {"member": "e⁻ + MoO2F → MoO2⁻ + F", "ωB97M-V": 3.77, "PBE0-D3(BJ)": 3.69, "r²SCAN-D4": 3.97, "B2GP-PLYP-D3(BJ)": 4.0, "CCSD(T)": 3.84}], "agreement": {"margin": 0.05, "all methods": {"on_each_member's_sign": {"agree": 3, "disagree": 0}, "on_each_pair's_order": {"agree": 3, "disagree": 0}}, "PBE0-D3(BJ) against ωB97M-V": {"on_each_member's_sign": {"agree": 3, "disagree": 0}, "on_each_pair's_order": {"agree": 3, "disagree": 0}, "mean_difference": 0.0333, "mean_absolute_difference_as_percent_of_the_mean_size": 2.0, "mean_absolute_difference_in_changes_between_members_as_percent_of_their_mean_size": 17.0}, "r²SCAN-D4 against ωB97M-V": {"on_each_member's_sign": {"agree": 3, "disagree": 0}, "on_each_pair's_order": {"agree": 3, "disagree": 0}, "mean_difference": 0.25, "mean_absolute_difference_as_percent_of_the_mean_size": 5.8, "mean_absolute_difference_in_changes_between_members_as_percent_of_their_mean_size": 8.5}, "B2GP-PLYP-D3(BJ) against ωB97M-V": {"on_each_member's_sign": {"agree": 3, "disagree": 0}, "on_each_pair's_order": {"agree": 3, "disagree": 0}, "mean_difference": 0.143, "mean_absolute_difference_as_percent_of_the_mean_size": 3.3, "mean_absolute_difference_in_changes_between_members_as_percent_of_their_mean_size": 18.9}, "CCSD(T) against ωB97M-V": {"on_each_member's_sign": {"agree": 3, "disagree": 0}, "on_each_pair's_order": {"agree": 3, "disagree": 0}, "mean_difference": -0.0367, "mean_absolute_difference_as_percent_of_the_mean_size": 1.9, "mean_absolute_difference_in_changes_between_members_as_percent_of_their_mean_size": 22.6}}}]}